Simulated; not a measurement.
{"formula": "C3H6F3O3SSe2", "space_group": "P-1", "property": "Bader charges", "method": {"name": "r²SCAN+rVV10, with Bader's analysis of the density", "program": "our DFT code", "known_error": "In our tests on over 100 crystals, our DFT code's and VASP's mean charges of an element differed by 0.01 e in the median, and by about 0.3 e at most, in perchlorates, where our DFT code's match a calculation with all the electrons."}, "notes": ["Sites are numbered by element in the order of the structure's list, and are given only where an element's atoms differ by 0.05 e or more.", "A Bader charge is not an oxidation state: in a salt it's usually smaller, and in an alloy it also counts how the atoms share the space.", "Our own script averages the atoms' charges, and gives any maximum of the density on a bond between two like atoms of a non-metal or metalloid to those atoms."], "caution": "The crystal's structure or ground state is in some doubt; see the notes after the results.", "structure": {"cell": {"a": 7.173, "b": 7.363, "c": 9.65, "alpha": 76.43, "beta": 75.63, "gamma": 64.36}, "sites": [["C", "2i", 0.0919, 0.4931, 0.2891], ["C", "2i", 0.1732, 0.7815, 0.7989], ["C", "2i", 0.3649, 0.8337, 0.4322], ["H", "2i", 0.0741, 0.4735, 0.6979], ["H", "2i", 0.0674, 0.8585, 0.7208], ["H", "2i", 0.1178, 0.6148, 0.3161], ["H", "2i", 0.1768, 0.3464, 0.3488], ["H", "2i", 0.2564, 0.8718, 0.8056], ["H", "2i", 0.2807, 0.6289, 0.7773], ["O", "2i", 0.2622, 0.8776, 0.1833], ["O", "2i", 0.3681, 0.3101, 0.792], ["O", "2i", 0.4691, 0.0596, 0.2026], ["Se", "2i", 0.0089, 0.2351, 0.0159], ["Se", "2i", 0.2219, 0.4669, 0.0878], ["S", "2i", 0.4406, 0.8697, 0.2335], ["F", "2i", 0.206, 1.0033, 0.4749], ["F", "2i", 0.3008, 0.6801, 0.4768], ["F", "2i", 0.4753, 0.208, 0.5015]], "relaxed_in": "r²SCAN+rVV10", "starting_structure": "a measured one from the Crystallography Open Database"}, "values": {"mean_charges_e": {"C": 0.42, "H": 0.12, "O": -1.4, "Se": 0.38, "S": 3.51, "F": -0.67}, "charges_of_unlike_sites_e": {"C1": -0.26, "C2": -0.27, "C3": 1.79}, "mean_basin_volumes_Å3": {"C": 9.2, "H": 5.8, "O": 17.6, "Se": 24.7, "S": 4.9, "F": 15.2}}, "ground_state": {"method": "r²SCAN+rVV10", "program": "our DFT code", "energy_above_hull_meV_per_atom": 272, "magnetic_order": "none"}, "notes_on_the_results": {"notes": ["The basins leave out 2% of the cell, where the density is under 0.001 electrons per bohr³.", "The remaining notes are on the crystal's structure and ground state.", "In our tests on crystals of molecules, so narrow a gap in r²SCAN+rVV10 was typically 25 to 40% narrower than HSE06's, which may itself be too narrow."]}, "run_times": {"this_property": ["Our DFT code, r²SCAN+rVV10 single point with Bader charges (36 atoms, 100 k-points): 55 s on 16 vCPUs (Intel Xeon)."]}}